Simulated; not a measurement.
{"material": "amorphous Al₆₆Ta₂₁Hf₁₃ oxide", "nominal_atomic_percent": {"Al": 23.78, "Hf": 4.68, "O": 63.96, "Ta": 7.57}, "how_its_cells_were_made": "The learned potential PET-MAD-S 1.6 cooled 6 melts of about 99 atoms (starting temperature 3200 to 4200 K) at 70 to 92 K/ps, with its pressure corrected to DFT's, to 45% of their starting temperature, and then to 300 K in a few ps. VASP, in r²SCAN+rVV10 without spin, then relaxed each glass's atoms and volume at 0 K. Springs kept the hot anions from pairing. So fast a quench leaves more disorder than a real glass has, and the composition may really crystallise or unmix.", "cell": "Number 3 of 6. One cell's values scatter about the glass's.", "atoms_in_the_cell": {"Al": 23, "Hf": 5, "O": 62, "Ta": 7}, "structure": {"method": "A learned potential's quench, last relaxed in r²SCAN+rVV10 by our DFT code.", "cubic_cell_side_angstrom": 10.507, "positions_angstrom": {"Al": [[10.06, 5.17, 3.35], [8.81, 2.1, 3.47], [7.75, 9.33, 0.99], [1.86, 8.34, 2.18], [0.55, 5.74, 7.92], [2.12, 9.55, 7.08], [9.84, 6.25, 0.18], [5.32, 7.83, 0.09], [3.77, 3.94, 5.51], [7.11, 1.13, 7.26], [6.44, 3.28, 5.6], [10.35, 9.16, 0.38], [2.62, 6.07, 3.39], [9.67, 9.94, 3.3], [4.84, 4.59, 8.46], [0.72, 7.61, 5.27], [2.47, 6.68, 10.42], [5.95, 3.28, 2.85], [4.15, 4.22, 0.61], [6.54, 6.71, 8.57], [5.29, 0.02, 5.17], [2.49, 1.24, 4.68], [5.12, 9.66, 8.17]], "Hf": [[6.0, 1.64, 10.4], [4.89, 0.03, 2.22], [2.69, 9.92, 10.27], [4.21, 7.26, 5.97], [9.75, 1.52, 0.09]], "O": [[7.22, 6.3, 2.76], [3.6, 5.34, 9.83], [7.63, 2.8, 7.06], [6.03, 8.53, 1.51], [0.34, 3.05, 0.83], [1.6, 1.5, 3.2], [9.34, 1.14, 2.06], [1.79, 4.6, 7.52], [10.2, 2.81, 8.81], [4.99, 3.31, 9.83], [5.05, 3.59, 4.37], [6.02, 8.45, 9.08], [8.27, 9.0, 2.68], [9.45, 5.59, 1.78], [3.68, 7.99, 10.17], [1.8, 7.58, 3.83], [5.41, 4.74, 1.77], [4.01, 0.6, 4.12], [7.28, 2.75, 4.0], [0.49, 9.68, 7.68], [2.48, 2.75, 5.64], [3.11, 9.56, 1.86], [2.9, 3.62, 1.65], [6.13, 9.87, 3.78], [3.35, 9.75, 8.32], [5.13, 2.02, 1.89], [10.25, 9.06, 4.92], [1.83, 0.07, 5.73], [0.01, 1.85, 6.4], [7.43, 3.44, 1.54], [4.98, 6.42, 7.62], [6.77, 0.31, 1.16], [7.41, 4.97, 5.67], [6.01, 0.65, 8.54], [9.1, 7.82, 0.32], [2.33, 1.76, 8.5], [4.41, 0.32, 0.11], [6.31, 6.37, 10.4], [7.91, 2.26, 9.71], [0.85, 0.24, 10.46], [2.38, 7.95, 6.33], [9.53, 4.86, 7.45], [8.62, 5.08, 10.08], [4.85, 3.81, 6.88], [8.92, 10.16, 10.44], [3.33, 5.61, 4.99], [0.05, 6.99, 6.82], [7.64, 7.74, 5.16], [9.92, 6.33, 4.61], [9.96, 3.43, 3.49], [0.31, 9.23, 2.18], [5.0, 7.5, 4.15], [1.32, 4.91, 3.26], [0.8, 6.06, 9.67], [9.23, 0.7, 4.48], [5.04, 9.24, 6.4], [6.69, 4.81, 8.51], [6.02, 1.37, 5.92], [8.38, 10.5, 7.09], [1.38, 8.24, 0.24], [7.97, 7.09, 7.7], [2.67, 6.65, 1.72]], "Ta": [[8.58, 6.3, 6.14], [8.36, 3.79, 8.55], [10.04, 0.02, 6.26], [1.26, 2.76, 7.53], [7.34, 5.25, 1.2], [1.26, 3.12, 2.39], [6.77, 7.98, 3.56]]}}, "density": {"method": "The volume that VASP's r²SCAN+rVV10 gave after the learned potential's quench.", "known_error": "It was 4% from the measured density (root mean square) in 45 oxide glasses and dense films.", "g_per_cm3": 5.4}, "thermal_conductivity": {"method": "Calculated by the harmonic theory of Allen and Feldman, in r²SCAN+rVV10 without spin, by our plane-wave PAW DFT code. That relaxed the cell's atoms again at its volume, to 0.003 eV/Å, and found its force constants by perturbation theory, at 500 eV and Γ. They were interpolated to 4×4×4 wavevectors, with the long-ranged forces of the Born charges. A mode's diffusivity sums its couplings to the others by the heat flux, and we gave that sum's delta function a Gaussian's standard deviation of 1.4 meV, which is four spacings of the lower half of the modes. The modes have Bose–Einstein statistics, and the structure is frozen at every temperature. Anharmonicity, the long free paths of sound waves, any electrons' heat and a film's interfaces are left out.", "known_error": "It usually reads low, and it failed its check on films. For about 55 bulk oxide glasses at room temperature, it gave a median 0.8 of the measured value, and 0.65 to 1.1 for eight in ten. About a quarter of those were measured as diffusivities, which we multiplied by our own heat capacities. For 19 oxide and nitride films the median was 0.8 too, but that range was 0.5 to 1.6, and it predicted the changes between one laboratory's films no better than assuming none. In–Zn and In–Ga–Zn oxides read 0.45 to 0.75, and no oxide of Hf or Zr could be checked. Other temperatures are nearly unchecked, and the cold values can be much lower still, as Si₃N₄'s was at 100 K.", "at_300_k_w_per_m_k": 0.909, "along_x_y_and_z_at_300_k_w_per_m_k": [0.866, 0.918, 0.944], "by_temperature_w_per_m_k": {"100 K": 0.378, "150 K": 0.57, "200 K": 0.717, "250 K": 0.827, "300 K": 0.909, "400 K": 1.02, "500 K": 1.08, "600 K": 1.12}}, "dielectric_response": {"method": "Perturbation theory in r²SCAN+rVV10 by our DFT code, on a shifted 2×2×2 mesh, with the ions' part from the harmonic modes at Γ. One soft mode can dominate that part in a cell.", "known_error": "These weren't themselves checked against measurements. In 356 oxide cells both constants were a median 2% above those of a method in VASP, whose static constant erred by about 25% against measured oxides. That one was 1.6 to 1.8 times too high for five of nine films with much La or Zr, and only 0.4 to 0.6 of the four highest measured constants, those of Nb₂O₅, SrTa₂O₆, LaLuO₃ and a bismuth borate.", "electronic_dielectric_constant": 3.35, "static_dielectric_constant": 11.3, "mean_born_charges_e": {"Al": 2.91, "Hf": 4.73, "O": -2.05, "Ta": 5.26}}, "run_times": ["r²SCAN+rVV10 relaxation, perturbation theory with a field and Allen–Feldman sums in our DFT code (97 atoms): 468 s on 16 vCPUs (AMD EPYC)."]}